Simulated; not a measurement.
{"formula": "Sc4PTe3", "space_group": "Cmmm", "property": "optical response and colour of a metal", "method": {"name": "r²SCAN", "program": "dft", "known_error": "In our tests on 21 metals, its reflectance near 633 nm missed the measured one by 4 percentage points in the median, but by 19 to 28 in copper, TiN and AuAl₂, and in an earlier test by 38 in VN."}, "notes": ["The spectrum is that of independent particles, without local fields or spin–orbit coupling. The free electrons' damping isn't calculated, but taken as 0.1 eV. The transitions between bands are smeared by 0.1 eV, and their lifetimes, which would smooth peaks and dips, are left out.", "A reflectance is a flat surface's at normal incidence, and the colour is that of its mirror reflection in daylight. They and ε are means over polarisations. The film is free-standing and has that mean ε, and the sunlight is AM1.5G. The sphere is far smaller than the wavelength, and a value for a range is a mean over photon energy. The dip is the lowest clear local minimum from 390 to 750 nm, and its place is only rough.", "The lowest plasmon is taken as the first energy at which ε₁ rises through zero with an ε₂ under 2, or under 5 if that zero is sharp. The strongest peak of energy loss can lie far higher. Over 8 eV ε₁ often grazes zero, so the plasmon can be many eV wide, and another zero could have counted. Its energy hasn't been tested against measurement."], "values": {"unscreened_plasma_energy_of_free_electrons_eV": 2.68, "least_unscreened_plasma_energy_over_polarisations_eV": 2.09, "polarisation_of_plasmon_and_onset": "along c", "lowest_plasmon_eV": 16.87, "interband_onset_eV": null, "reflectance_percent": {"450 nm": 26, "550 nm": 29, "633 nm": 31, "650 nm": 31}, "permittivity_at_633_nm": {"ε1": 4.4, "ε2": 7.5}, "dip_in_reflectance": {"wavelength_nm": 460, "reflectance_percent": 26}, "interband_ε2": {"0.5 eV": 22, "0.75 eV": 11, "1 eV": 15, "1.25 eV": 13, "1.5 eV": 10, "2 eV": 7.5, "3 eV": 5.7, "5 eV": 8.5}, "colour_CIELAB": {"L*": 61, "a*": 2, "b*": 4, "C*": 4}, "sunlight_absorbed_by_an_opaque_piece_percent": 61, "daylight_through_a_10_nm_film_percent": 51, "width_of_hyperbolic_range_eV": 0.0, "absorption_of_a_small_sphere_in_water_um2_per_um3": {"400 to 700 nm": 14, "700 to 1350 nm": 10}, "mean_interband_ε2_from_800_to_2500_nm": 13}, "structure": {"cell": {"a": 8.243, "b": 11.539, "c": 4.006}, "sites": [["Sc", "4g", 0.289, 0, 0], ["Sc", "4j", 0, 0.2767, 0.5], ["P", "2c", 0.5, 0, 0.5], ["Te", "2d", 0, 0, 0.5], ["Te", "4e", 0.25, 0.25, 0]], "relaxed_in": "r²SCAN", "starting_structure": "a calculated one from the Alexandria database"}, "ground_state": {"method": "r²SCAN", "program": "dft", "energy_above_hull_meV_per_atom": 44, "magnetic_order": "none"}, "notes_on_the_results": {"notes": ["The free electrons' plasma energy is 2.68 eV (2.1 along a, 2.6 along b and 3.3 along c). The plasmon is given for light polarised along c, where the crystal conducts best. That polarisation's ε₁ first rises through zero at 1.47 eV, but with an ε₂ of 7.8 that is too damped to count as a plasmon. The lowest zero that is sharp, or has little loss, is the plasmon at 16.87 eV.", "Up to 8 eV, the mean ε₂ of the transitions between bands has local peaks of 15 at 1.1 eV and 12 at 3.7 eV. For light polarised along c, the ε₂ of the transitions between bands is already over 1 at 0.3 eV, the lowest energy that is looked at, so no onset is given. A clear window, in which it stays under 1 just above the plasmon, is looked for only where the plasmon lies under 5 eV.", "At 633 nm, depending on the polarisation, it reflects 34% along a, 31% along b and 28% along c, a contrast of 6 points.", "Between 0.5 and 5 eV, a small sphere of it in water absorbs with its most prominent peak at 2.24 eV, where its cross-section for each volume is 15 μm² per μm³ and ε is 3.3 + 5.7i for the polarisation that absorbs most. By 5 eV that cross-section has risen further, to 50. The sphere's plasmon needs ε₁ near −3.5 and a small ε₂.", "From 0.58 eV to 1.46 eV, ε₁ is negative for one polarisation and positive for another, and that is the widest of several such stretches. But to count as hyperbolic it has to be larger in size than ε₂ in both, and no such range is 0.05 eV wide. Within that stretch it comes nearest at 0.88 eV, where ε is 9.6 + 14i along a, 11 + 13i along b and −14 + 8.1i along c."]}, "run_times": {"this_property": ["r²SCAN single point with independent-particle optics (8 atoms, 324 k-points, 123 bands, k·p interpolation between the k-points): 57 s on 4 vCPUs (AMD EPYC)."]}}